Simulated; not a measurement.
{"formula": "BiTaO4", "space_group": "Pnna", "property": "point defect", "of": {"defect": "interstitial Ta"}, "method": {"name": "DD-RSH-CAM supercell at one k-point, with the atoms held where r²SCAN left them after a search in PBEsol, and corrected for its size", "program": "VASP 6.6.1, with our DFT code for the band gap and the permittivities, and pydefect 0.10.1 for the correction", "known_error": "This sort of defect wasn't checked systematically, but donors' levels deeper than 0.1 eV were 0.4 eV from measured ones on average, and anion vacancies' 0.2 eV."}, "notes": ["Charges from +5 to +1 were calculated, in a supercell of 96 atoms whose images lie 11.3 Å apart. There, at one mean-value k-point, away from Γ, VASP relaxed 13 defect structures with PBEsol, and then, with r²SCAN, the best at each charge that the defect held. A relaxation stops, often at its first step in the second functional, once it is predicted to gain under 4 meV more in the first or 8 meV in the second, and that gain is counted. One that runs out of steps may have up to 50 meV left. The size correction (after Kumagai and Oba) uses a static permittivity of 30 to 112 by axis.", "VASP then ran DD-RSH-CAM on five of the defect's structures and on the perfect cell, with the atoms held. Those are the states that were stable in r²SCAN or might become so, with any other spin that lay lowest in PBEsol but that neither of the two could hold, and the hybrid hasn't tested any other charge. The valence-band top is the perfect cell's highest level, moved by r²SCAN's step from its k-point to the true top, and the gap of 5.2 eV is DD-RSH-CAM's by our DFT code. These values leave out spin–orbit coupling, which narrows the ground state's gap by 0.27 eV. DD-RSH-CAM's share of exact exchange falls from 100% at short range to 19% at long range, which is the inverse of the crystal's electronic permittivity, and is half way between at 0.4 Å. Where a band edge is made of d levels whose shell isn't full, DD-RSH-CAM's gap can be far too wide: by 1 to 3 eV in the monoxides from MnO to NiO (Liu et al., 2020, J. Phys.: Condens. Matter 32, 015502). In our tests it is 0.7 eV too wide in TiO₂, whose shell is empty, and in LiCoO₂, whose cobalt has no moment, it is 6.5 eV where HSE06 gives 4.2.", "Only its likeliest places were calculated, so a lower one may have been missed. Only the nearest neighbours are listed, so longer bonds may be left out.", "The remaining notes are on the crystal's structure and ground state.", "With spin–orbit coupling a gap in r²SCAN is usually too narrow, so it needn't be nearer the real one than the gap without."], "caution": "Some of these results are doubtful; see the notes after them.", "structure": {"cell": {"a": 5.66, "b": 11.801, "c": 4.985}, "sites": [["Bi", "4c", 0.25, 0, 0.2209], ["Ta", "4d", 0.6361, 0.25, 0.25], ["O", "8e", 0.0849, 0.0977, 0.9123], ["O", "8e", 0.1435, 0.6959, 0.0058]], "relaxed_in": "r²SCAN", "starting_structure": "a measured one from the Crystallography Open Database"}, "values": {"host_band_gap_eV": 5.22, "stable_charges": null, "transition_levels": [{"charges": "+5/+1", "above_valence_band_eV": 3.63, "below_conduction_band_eV": 1.59}, {"charges": "+1/0", "above_valence_band_eV": null, "below_conduction_band_eV": null}]}, "ground_state": {"method": "r²SCAN", "program": "our DFT code", "energy_above_hull_meV_per_atom": 0, "magnetic_order": "none"}, "notes_on_the_results": {"notes": ["The study in r²SCAN has these doubts. No charge more negative than +1 was calculated. The defect may rearrange again to take more carriers, so which of those are stable isn't known. The hybrid ran only on its structures, so a level beside a charge of 0 isn't settled here either.", "As the Fermi level rises through the gap, the defect's charge seems to go from +5 to +1, then 0. (+5/+1) lies 3.63 eV above the valence-band top and 1.59 eV below the conduction-band bottom. It takes more than one electron at once (negative U), and there the charge +4 lies 0.28 eV higher, +3 lies 0.36 eV higher and +2 lies 0.34 eV higher. (+1/0) isn't settled: at a charge of 0, its electron might trap itself in so polar a crystal, and no distortion that would trap it was calculated. It isn't known whether the defect can turn negative.", "Counting from the valence-band top, the study from r²SCAN's energies, in HSE06's gap of 4.5 eV, has (+5/+1) at 3.03 eV; (+1/0) not settled. That puts (+5/+1) 1.42 eV below HSE06's conduction-band bottom. Not all of that study's levels are settled.", "At a charge of +1, it has 4 O at 1.84 to 2.02 Å, and 2 Bi atoms have moved 0.8 to 1.0 Å away from it. At a charge of +5, it has 6 O at 1.89 to 2.20 Å, and one Bi atom has moved 0.8 Å away from it.", "At a charge of +1, DD-RSH-CAM leaves a force of 0.9 eV/Å, net of any in the perfect cell, on an atom, so that state might gain up to some tenths of an eV by relaxing.", "Where Ta has a partly filled d or f shell, its levels are less sure, since its structures and spins come from semilocal functionals, and a hybrid too can misplace such a shell. At a charge of +5 the correction for the cell's size is 1.4 eV. It takes the charge as a point, and hasn't been tested here at so high a charge, so what rests on that state is less sure than usual.", "The remaining notes are on the crystal's structure and ground state.", "Without spin–orbit coupling, a wide gap in r²SCAN of an oxide of Bi is typically within about 10% of the measured edge of absorption."]}, "run_times": {"this_property": ["Our DFT code, r²SCAN DFPT permittivity and Born charges with their ground state (24 atoms, 24 k-points, further k-points of its own for the field's response): 31 s on 16 vCPUs (AMD EPYC).", "Our DFT code, RPA@r²SCAN dielectric matrix at one q-point with its ground state (24 atoms, 2 k-points, 1,389 empty bands, 150 eV screening cutoff): 46 s on 16 vCPUs (AMD EPYC).", "Our DFT code, DD-RSH-CAM single point (24 atoms, 18 k-points): 67 s on 16 vCPUs (AMD EPYC).", "Our DFT code, DD-RSH-CAM's screened stand-in single point with band energies (24 atoms, 18 k-points, bands at 3 k-points): 1.9 min on 16 vCPUs (AMD EPYC).", "Our DFT code, r²SCAN single point (24 atoms, 24 k-points): 12 s on 4 vCPUs (AMD EPYC).", "Our DFT code, HSE06 single point with band energies (24 atoms, 18 k-points, bands at 3 k-points): 68 s on 16 vCPUs (AMD EPYC).", "Our DFT code, r²SCAN single point with band energies (24 atoms, 64 k-points, bands at 4 k-points): 22 s on 4 vCPUs (AMD EPYC).", "Our DFT code, r²SCAN DFPT Γ-point phonons, permittivity and Born charges with their ground state (24 atoms, 24 k-points, further k-points of its own for the field's response): 68 s on 16 vCPUs (AMD EPYC).", "Our DFT code, r²SCAN DFPT Γ-point phonons with their ground state (24 atoms, 120 k-points): 2.3 min on 16 vCPUs (AMD EPYC).", "pydefect, finite-size charge corrections, 23 runs: 2 to 3 s each on 4 vCPUs, summing to 59 s.", "Its runs, timed or not, include those on the perfect crystal, and the semilocal search for the defect's structures."]}}